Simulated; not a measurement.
{"step": "SiH2I2* → SiHI2* + H*", "face": "CsCl-type RuSi(110)", "about": "Part of a network of reactions for the thermal atomic layer deposition of RuSi on itself. The slab was cut from the crystal at rev-vdW-DF2's lattice (a = 2.931 Å), and is 6.3 Å thick, with its lowest 50% of atoms held and Ru and Si outermost. In rev-vdW-DF2 it had the lowest surface energy of 8 endings of 5 low-index faces that aren't polar, each in its smallest cell, at chemical potentials midway between those of the film's equilibria with its two neighbouring solids. In rev-vdW-DF2's tests of this slab with Cl, CO and an adatom, a finer k-mesh than the energies' moved an energy of adsorption by up to 0.03 eV (1.5%), a wider cell (where the site was the same) by 0.02 eV (1.1%), and more held layers by 0.04 eV (2.2%), where the percentages are of those energies' mean size. The film is taken to be this form of the crystal, though it may grow in another, or be amorphous.", "method": "Plane-wave PAW DFT in our DFT code. rev-vdW-DF2 made the structures and vibrations, from starts that learned potentials proposed, and r²SCAN+rVV10, optB88-vdW and RPBE are single points on those structures. optB88-vdW is close kin to rev-vdW-DF2, so their agreement shows little, and RPBE has no dispersion, so it binds large fragments too weakly. A star marks what is adsorbed. Each fragment is alone in its cell on a clean face, where a film that grows is crowded and rough. Energies are electronic, with no zero-point energy unless they say so. The slab is Ru32Si32, with its lowest 32 atoms held, in a cell of 0.97 nm² by 22.5 Å, with a dipole correction. Its k-mesh is 2×2 shifted for structures and 3×3 for energies, which are extrapolated from a Gaussian smearing of 0.2 eV. Each energy had a search for lower electronic states. rev-vdW-DF2's also tested for a magnet, and the other methods have spin only where it found one. Wavenumbers are with the slab held still, so by the reduced mass the stretch of a bond to one of its atoms is too low, by up to about half where that atom is much the lighter. Reactants and products are each at their lowest found, and apart, from runs that aren't among those timed here. For a metal complex that any cycle doses, a whole silane, H2, O2, O3 and N2O, that is only among the forms in which it lands from the gas. Free molecules and solids were relaxed in rev-vdW-DF2 too, in cells and meshes of their own, and each method has one cutoff for them and the slab. Atoms count as bonded within 1.22 times the sum of their covalent radii plus 0.1 Å, and hollows of different stacking aren't told apart.", "search": "The learned potential PET-MAD began 18 scans and 40 guesses with the bonds half made, and refined the lowest, which it also tried at 24 other places. Another learned potential climbed from 32 copies of the lowest tops. DFT tried 1 of the lowest paths, and a lower one may exist. Moves between sites and conformers are taken to be faster than the step. One calculator jumped between all these structures, which is the likely cause of any warning on its trajectory's energy.", "known_errors": ["Against 15 barriers of small molecules on Ru, Rh, Ir and NiAl, derived from measurements (three are those of functionals that match molecular beams, one of them RPBE), the mean absolute error was 0.41 eV (46% of the mean size) in rev-vdW-DF2, 0.50 (55%) in r²SCAN+rVV10, 0.35 (39%) in optB88-vdW and 0.16 (18%) in RPBE. On average rev-vdW-DF2 put the 7 from the gas 0.56 eV (77%) too low, the 5 splittings on the surface 0.29 eV (31%) too low and the 3 recombinations 0.28 eV (22%) too high. In rev-vdW-DF2, 29 differences between them of over 0.2 eV (0.87 on average) were 58% off, and 86% had the right sign. So rev-vdW-DF2 missed our pass mark (0.2 eV and 25%, with differences under 50% off and 85% right in sign). RPBE met it. Trends between faces are barely tested. No measured case had a halogen, a precursor or a large ligand, or was on Mo or a silicide.", "A random 162 steps were searched again on PET-MAD alone, about three times as hard and from another seed. In rev-vdW-DF2 its top was over 0.1 eV lower (about 14% of a typical barrier) in 24, and that much higher in 11. Only 10 of the lower ones were converged saddles that lead to the products, and those were at most 0.5 eV lower.", "As a test of the program alone, VASP made r²SCAN+rVV10 single points on the same structures for 1099 steps of smaller fragments without spin. Its barriers differed from our DFT code's by a mean 0.004 eV (0.6% of their mean size), and by at most 0.03."], "outcome": "The top is a saddle that was converged on DFT's forces, with a negative curvature along its mode. DFT relaxations from its two sides gave the structures before and after it. Those could stop at 0.05 eV/Å, so either may be a shelf and no true minimum. The saddle's mode hardly changes the reacting Si–H distance, so it's mainly another motion, such as a turn, a slide or an approach to the slab.", "top_above_the_reactants_eV": {"rev-vdW-DF2": 0.24, "r²SCAN+rVV10": 0.28, "optB88-vdW": 0.27, "RPBE": 0.31, "range": "0.07 eV, 25% of their mean size (0.04 eV without RPBE)"}, "top_above_the_free_molecule_eV": {"rev-vdW-DF2": -1.64, "r²SCAN+rVV10": -1.81, "optB88-vdW": -1.46, "RPBE": -0.49, "range": "1.32 eV, 98% of their mean size (0.35 eV without RPBE)", "signs": "agree"}, "reaction_energy_eV": {"rev-vdW-DF2": -0.5, "r²SCAN+rVV10": -0.43, "optB88-vdW": -0.54, "RPBE": -0.22, "range": "0.32 eV, 76% of their mean size (0.11 eV without RPBE)", "signs": "agree"}, "rates": {"about": "By transition-state theory, at kT/h over the highest in free energy of the top and the two sides, with no tunnelling, diffusion or count of equivalent paths. Where two fragments meet, a constant is per site, and is to be multiplied by both coverages. The adsorbate's atoms vibrate harmonically on a rigid slab, with imaginary modes and those under 50 cm⁻¹ raised to that, which understates the entropy of what is loosely bound.", "°C": [200, 300, 400], "forward": {"rev-vdW-DF2_zero_point_change_to_the_top_eV": -0.03, "rev-vdW-DF2_prefactor_over_the_top_at_300_°C_per_s": "1.8e+12", "log10_rate_constant_per_s": {"rev-vdW-DF2": [10.0, 10.4, 10.7], "r²SCAN+rVV10": [9.7, 10.1, 10.5], "optB88-vdW": [9.8, 10.2, 10.5], "RPBE": [9.3, 9.9, 10.2], "range": [0.7, 0.5, 0.5], "range_without_RPBE": [0.3, 0.3, 0.2]}}, "backward": {"rev-vdW-DF2_zero_point_change_to_the_top_eV": -0.04, "rev-vdW-DF2_prefactor_over_the_top_at_300_°C_per_s": "1.4e+12", "log10_rate_constant_per_s": {"rev-vdW-DF2": [4.7, 6.0, 6.9], "r²SCAN+rVV10": [5.1, 6.3, 7.2], "optB88-vdW": [4.0, 5.4, 6.4], "RPBE": [7.0, 7.9, 8.5], "range": [3.0, 2.5, 2.1], "range_without_RPBE": [1.1, 0.9, 0.8]}}, "from_the_gas": {"about": "Of an ideal gas that is trapped at every collision, and then either leaves or takes this step, on 15 sites a nm².", "collisions_per_site_and_s_at_10_Pa": [4800.0, 4400.0, 4000.0], "log10_chance_per_collision": {"rev-vdW-DF2": [0.0, 0.0, 0.0], "r²SCAN+rVV10": [0.0, 0.0, 0.0], "optB88-vdW": [0.0, 0.0, 0.0], "RPBE": [-0.1, -0.5, -1.0], "range": [0.1, 0.5, 1.0], "range_without_RPBE": [0.0, 0.0, 0.0]}}}, "in_rev-vdW-DF2": {"apart": {"SiH2I2*": "Si to 2 Ru; H to 1 Ru (×2)", "H*": "H to 1 Ru", "SiHI2*": "I to 1 Ru (×2); Si to 1 Ru"}, "along_the_path": {"before": {"eV_against_the_top_on_the_structures_mesh": -0.26, "parting_Si2–H4_Å": 1.84, "bonded": "Si to 2 Ru; H to 1 Ru (×2)"}, "top": {"eV_against_the_top_on_the_structures_mesh": 0.0, "parting_Si2–H4_Å": 3.05, "bonded": "Si to 2 Ru and 1 Si; H to 1 Ru; H to 2 Ru"}, "after": {"eV_against_the_top_on_the_structures_mesh": -0.11, "parting_Si2–H4_Å": 3.17, "bonded": "Si to 2 Ru and 1 Si; H to 1 Ru; H to 2 Ru and 1 Si; I to 1 Ru and 1 Si"}}, "at_the_top": {"bonds_to_the_slab_Å": {"Si2–Ru(s)": [2.36, 2.49], "Si2–Si(s)": [2.74], "H3–Ru(s)": [1.72], "H4–Ru(s)": [1.81, 2.0]}, "own_bonds_Å": {"I1–Si2": 2.48, "Si2–H3": 1.73, "Si2–I5": 2.64}, "bader_charge_e": -0.24, "bader_charges_e": {"I1": -0.43, "Si2": 1.21, "H3": -0.41, "H4": -0.27, "I5": -0.34}, "work_function_eV": {"clean": 5.14, "with_it": 5.04}, "d_band_centre_of_the_bonded_atoms_when_clean_eV": -1.33, "largest_move_of_a_slab_atom_Å": 0.22, "wavenumbers_cm-1": "20i 29 32 55 80 105 223 273 400 418 431 522 982 1206 1595", "structure_Å": "I1 0.00 0.00 3.95; Si2 -1.03 0.98 1.91; H3 0.21 2.16 1.71; H4 -1.81 -1.82 0.99; I5 -2.70 2.74 2.94; Si(s) -2.51 1.96 -0.17; Ru(s) 0.21 1.96 -0.01; Ru(s) -1.59 -0.31 0.02; Ru(s) -3.16 -2.78 -0.14"}}, "doubts": ["Some of these results are doubtful; see the notes after them."], "notes_on_the_results": {"doubts": ["On PET-MAD the molecule broke as it landed in 80 of 112 tries, so it probably also has a faster way to split than this one."]}, "run_times": ["a search for a fragment's poses with the learned potential PET-MAD (69 atoms): 579 s on 16 vCPUs (Intel Xeon).", "a search for a step's saddles with the learned potential PET-MAD (69 atoms): 486 s on 16 vCPUs (AMD EPYC).", "rev-vdW-DF2 search for a saddle and its ends in our DFT code, with the learned potential PET-MAD choosing the steps (69 atoms): 323 s on 16 vCPUs (AMD EPYC).", "rev-vdW-DF2 relaxation of a slab in our DFT code (64 atoms): 22 s on 16 vCPUs (AMD EPYC).", "rev-vdW-DF2 single point on a slab in our DFT code, with a search for lower electronic states, 3 runs (64 to 69 atoms): 13 to 148 s each on 16 vCPUs (AMD EPYC).", "r²SCAN+rVV10 single point on a slab in our DFT code, with a search for lower electronic states, 2 runs (64 to 69 atoms): 57 to 287 s each on 16 vCPUs (AMD EPYC, Intel Xeon).", "optB88-vdW single point on a slab in our DFT code, with a search for lower electronic states, 2 runs (64 to 69 atoms): 25 to 111 s each on 16 vCPUs (AMD EPYC, Intel Xeon).", "RPBE single point on a slab in our DFT code, with a search for lower electronic states, 2 runs (64 to 69 atoms): 15 to 86 s each on 16 vCPUs (AMD EPYC, Intel Xeon).", "searches for saddles and their ends with a learned potential, and not DFT (69 atoms): 21 s on one shared H100.", "rev-vdW-DF2 force constants of an adsorbate by finite differences in our DFT code (69 atoms): 266 s on 16 vCPUs (AMD EPYC)."]}